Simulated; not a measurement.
{"formula": "Na2Al2Se3", "space_group": "C2/m", "property": "spin–orbit splittings at the band edges", "method": {"name": "r²SCAN with spin–orbit coupling", "program": "dft", "known_error": "In our tests on 11 semiconductors with no atom heavier than tellurium, r²SCAN's split-off energies were typically 5% under the measured ones (in Carrier and Wei, arXiv:cond-mat/0403409), while its gaps are usually too narrow, and its spin splittings have had only one test against measurement (Sakano et al., arXiv:1205.3005)."}, "notes": ["The bands, and so the gap, were made self-consistent with spin–orbit coupling, with no atom moved.", "The crystal has an inversion, which with time reversal keeps every level twofold, so no band's spins are split.", "Coordinates of k are in the reciprocal axes of the conventional cell.", "The remaining notes are on the crystal's structure and ground state.", "The gap in r²SCAN is typically 20 to 30% too narrow, by our tests."], "values": {"r²SCAN_gap_without_the_coupling_eV": 2.24, "r²SCAN_gap_with_the_coupling_eV": 2.23, "valence_top_at": "zone-boundary point k = (0, 0, 0.5)", "conduction_bottom_at": "zone-boundary point k = (0.5, 0.5, −0.5)", "valence_spin_splitting_meV": 0, "valence_spin_splitting_coefficient_α_eV_Å": 0, "conduction_spin_splitting_meV": 0, "conduction_spin_splitting_coefficient_α_eV_Å": 0}, "structure": {"cell": {"a": 6.84, "b": 11.843, "c": 8.715, "beta": 105.11}, "sites": [["Na", "2a", 0, 0, 0], ["Na", "2d", 0, 0.5, 0.5], ["Na", "4g", 0, 0.3388, 0], ["Al", "8j", 0.0498, 0.1673, 0.6506], ["Se", "4i", 0.2453, 0, 0.764], ["Se", "8j", 0.2397, 0.1715, 0.2338]], "relaxed_in": "r²SCAN", "starting_structure": "a guess, made by putting other elements into another crystal's structure, and relaxing or resizing it with learned potentials"}, "ground_state": {"method": "r²SCAN", "program": "dft", "energy_above_hull_meV_per_atom": 15, "magnetic_order": "none"}, "notes_on_the_results": {"notes": ["Without the coupling, neither edge is a threefold level that lies clear of the other bands, so no split-off energy is given."]}, "run_times": {"this_property": ["r²SCAN+SOC single point with band energies (14 atoms, 30 k-points, with a search for the band edges over many further k-points): 12 s on 16 vCPUs (AMD EPYC)."]}}